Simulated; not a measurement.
{"formula": "KCu5V3O13", "space_group": "P-1", "property": "orbital make-up of the electronic states", "method": {"name": "r²SCAN+U (U = 3 eV on Cu and 1 eV on V), with Löwdin's projections of the states", "program": "our DFT code", "known_error": "In our tests on eleven compounds of Cr to Ni, VASP's U, which acts on other orbitals than our DFT code's, gave the d states 1 to 9 points more of the valence edge, in one made the lowest empty state another band's, and moved the d states' centre up by up to 0.4 eV and the anion's p down by up to 0.6 in the five where those were compared, while another choice of orbitals often changes a share by 10 to 60% of itself."}, "notes": ["Our DFT code projects the states on free atoms' orbitals, made orthogonal by Löwdin's method, and our own script averages over energy, so counts and shares are approximate.", "A shell's centre is the mean energy of the middle 80% of its filled states, over all its element's atoms, and its marks are the means around their 10% and 90% points. Its count includes its share of the bonds, so a formally empty shell has one too.", "What a shell has below the lowest energy that is counted, as in the 2s bands of N, O and F, is left out, so its count can be short.", "Energies are from the valence-band top, and states are counted down to −12 eV, or −17 for K 3p. A shell may have gaps between its marks, so its centre is a mean and needn't be a level. Weight in a distant band can pull a mark far out, and the centre too.", "The U lowers the filled states of the shell that it acts on and raises the empty ones, so these figures depend on its size.", "The shares of the highest filled and the lowest empty state are means over any states that are degenerate with them. Those within 0.3 eV can differ, since a flatter band nearby can outweigh that state.", "The rest of the states lies in shells that aren't named, such as most elements' outer s, or in no orbital, as between the atoms. Most metals' empty p shells aren't projected on, so their neighbours' counts and shares take in part of that weight.", "The remaining notes are on the crystal's structure and ground state.", "In our tests on ten oxides and oxychlorides of divalent Cu, the gap in r²SCAN with a U missed measured ones by 0.4 eV on average, and was from 1.0 too narrow to 0.4 too wide.", "r²SCAN+U can choose the wrong magnetic order, or give one to a crystal that really has none."], "caution": "The crystal's structure or ground state is in some doubt; see the notes after the results.", "structure": {"cell": {"a": 6.068, "b": 8.233, "c": 10.714, "alpha": 97.92, "beta": 92.24, "gamma": 90.38}, "sites": [["K", "2i", 0.2467, 0.0188, 0.4013], ["Cu", "2i", 0.0004, 0.6033, 0.7711], ["Cu", "2i", 0.2335, 0.1108, 0.1074], ["Cu", "2i", 0.257, 0.3077, 0.6439], ["Cu", "2i", 0.2687, 0.3562, 0.9387], ["Cu", "2i", 0.4928, 0.3942, 0.2333], ["V", "2i", 0.2425, 0.6256, 0.4942], ["V", "2i", 0.2562, 0.683, 0.1198], ["V", "2i", 0.256, 0.9732, 0.7866], ["O", "2i", 0.0082, 0.7307, 0.4689], ["O", "2i", 0.0187, 0.6272, 0.1879], ["O", "2i", 0.0248, 0.8469, 0.777], ["O", "2i", 0.2405, 0.3441, 0.1177], ["O", "2i", 0.2416, 0.884, 0.1188], ["O", "2i", 0.2467, 0.5499, 0.6549], ["O", "2i", 0.2507, 0.0772, 0.662], ["O", "2i", 0.2559, 0.464, 0.3821], ["O", "2i", 0.2673, 0.1153, 0.9221], ["O", "2i", 0.2673, 0.593, 0.9659], ["O", "2i", 0.4574, 0.7477, 0.4803], ["O", "2i", 0.4805, 0.8472, 0.7767], ["O", "2i", 0.4927, 0.3648, 0.7986]], "relaxed_in": "r²SCAN+U (U = 3 eV on Cu and 1 eV on V)", "starting_structure": "a measured one from the Crystallography Open Database"}, "values": {"filled_shells": {"K 3p": {"electrons_per_atom": 6.0, "centre_eV": -11.36, "lower_mark_eV": -11.5, "upper_mark_eV": -11.3}, "Cu 3d": {"electrons_per_atom": 9.2, "centre_eV": -3.31, "lower_mark_eV": -5.5, "upper_mark_eV": -1.2}, "V 3d": {"electrons_per_atom": 2.9, "centre_eV": -3.42, "lower_mark_eV": -5.2, "upper_mark_eV": -1.5}, "O 2p": {"electrons_per_atom": 4.9, "centre_eV": -2.77, "lower_mark_eV": -5.2, "upper_mark_eV": -0.6}}, "shares_within_0.3_eV_of_the_valence_band_top_percent": {"O 2p": 71, "Cu 3d": 24, "V 3d": 2, "the rest": 3}, "shares_within_0.3_eV_of_the_conduction_band_bottom_percent": {"Cu 3d": 61, "O 2p": 19, "V 3d": 14, "the rest": 6}, "shares_of_the_highest_filled_state_percent": {"O 2p": 75, "Cu 3d": 22, "V 3d": 1, "the rest": 2}, "shares_of_the_lowest_empty_state_percent": {"Cu 3d": 59, "O 2p": 18, "V 3d": 17, "the rest": 6}}, "ground_state": {"method": "r²SCAN+U", "program": "our DFT code", "energy_above_hull_meV_per_atom": 3, "magnetic_order": "antiferromagnetic"}, "notes_on_the_results": {"notes": ["The highest energy at which K 3p holds most of the states is −11.27 eV, and the next band begins 4.80 eV above that.", "The remaining notes are on the crystal's structure and ground state.", "The electrons with a U may settle in several states, and this is the lowest that a search found in this cell."]}, "run_times": {"this_property": ["Our DFT code, r²SCAN+U single point with density of states (88 atoms, 3×3×3 k-mesh, 6×6×6 k-mesh for the density of states, spin-polarised): 59 min on 16 vCPUs (Intel Xeon)."]}}